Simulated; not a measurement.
{"formula": "VWCrRh9", "space_group": "R3m", "property": "electric field gradients and quadrupole couplings", "method": {"name": "r²SCAN", "program": "dft", "known_error": "In our tests on 74 crystals, none a known magnet or with a U, 83 quadrupole couplings lay typically 10% from the measured ones, but small ones can be far off, and in four salts with nearly degenerate d orbitals Fe's Mössbauer splittings were mostly 1.6 to 3 times too large."}, "notes": ["The gradients are for atoms at rest. Vzz is the tensor's principal value of largest size. A coupling is the size of eQVzz/h, for the isotope's tabulated quadrupole moment Q (Stone, IAEA, INDC(NDS)-0833, 2021). A site's number counts its element's sites in the structure's order.", "Spin–orbit coupling is left out, which can move the gradients at and beside W. In our tests it moved some heavy elements' by next to nothing, and Bi's in Bi₂Se₃ by over half.", "We haven't compared a gradient at W with measurement, so the known error doesn't cover it.", "The gradients are those of the magnetic state, whose order, uneven filling of the orbitals or slight distortion can give a site a gradient or an asymmetry that the structure's symmetry forbids. Where it makes a site's atoms differ, the largest is given. An NQR line leaves out the hyperfine field of that order, which would split it.", "The remaining notes are on the crystal's structure and ground state.", "r²SCAN puts the magnetic metals Cr, Fe and Co too low in energy beside many of their compounds, so one that has been made can seem unstable, most of all where that element is among its competing phases.", "r²SCAN can give a metal moments that are too large, or that the real one lacks, and can choose the wrong order."], "caution": "Some of these results are doubtful; see the notes after them.", "values": {"sites": {"V": {"Vzz_1e21_V_per_m2": -1.21, "asymmetry": 0.0, "Vzz_axis": "along c", "isotope": "51V", "quadrupole_coupling_size_MHz": 1.52, "highest_NQR_line_MHz": 0.326}, "W": {"Vzz_1e21_V_per_m2": -5.42, "asymmetry": 0.0}, "Cr": {"Vzz_1e21_V_per_m2": 0.08, "asymmetry": 0.0, "isotope": "53Cr", "quadrupole_coupling_size_MHz": 0.286, "highest_NQR_line_MHz": 0.143}, "Rh1": {"Vzz_1e21_V_per_m2": -1.45, "asymmetry": 0.71}, "Rh2": {"Vzz_1e21_V_per_m2": -2.9, "asymmetry": 0.24}, "Rh3": {"Vzz_1e21_V_per_m2": 1.79, "asymmetry": 0.77}}}, "structure": {"cell": {"a": 5.398, "c": 19.559}, "sites": [["V", "3a", 0, 0, 0], ["W", "3a", 0, 0, 0.2186], ["Cr", "3a", 0, 0, 0.7796], ["Rh", "9b", 0.1679, 0.8321, 0.109], ["Rh", "9b", 0.1662, 0.8338, 0.3311], ["Rh", "9b", 0.1678, 0.8322, 0.5552]], "relaxed_in": "r²SCAN", "starting_structure": "a calculated one, made by putting other elements into a structure from the Materials Project or the Crystallography Open Database and relaxing it with the learned potential PET-OMat"}, "ground_state": {"method": "r²SCAN", "program": "dft", "energy_above_hull_meV_per_atom": 17, "magnetic_order": "ferrimagnetic"}, "notes_on_the_results": {"notes": ["By Löwdin's projections, V's d orbitals hold 3.76 electrons, and dxy + dx²−y² − (dxz + dyz)/2 − dz² is −0.04, with z along the axis of Vzz. These counts move charge from anions to cations, so they compare only between sites with like neighbours, and to about 0.03 electron. A positive imbalance makes Vzz more positive, but uneven p orbitals, which aren't counted, often outweigh it.", "At W, Cr, Rh1, Rh2 and Rh3, a coarser mesh of k-points may change the gradient by up to a quarter, or by 0.04 × 10²¹ V/m² where it is small."]}, "run_times": {"this_property": ["r²SCAN single point with electric field gradients, 2 runs (12 atoms, spin-polarised): 68 s (675 k-points) and 2.2 min (1,372 k-points) on 16 vCPUs (AMD EPYC).", "r²SCAN single point (12 atoms, 784 k-points, spin-polarised): 93 s on 16 vCPUs (AMD EPYC).", "Together these used 78 vCPU-minutes."]}}